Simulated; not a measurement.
{"fragment": "Ir(cyclo[CCHCHCHCH])(CH2CHCHCH2)", "formula": "IrC9H10", "face": "Ir(100)", "about": "Part of a network of reactions for the thermal atomic layer deposition of Ir on itself. The slab was cut from the crystal at rev-vdW-DF2's lattice (a = 3.859 Å), and is 7.7 Å thick, with its lowest 60% of atoms held. In rev-vdW-DF2 its surface energy is 22% above that of the lowest face that was tried, (111). In rev-vdW-DF2's tests of this slab with Cl, CO and an adatom, a finer k-mesh than the energies' moved an energy of adsorption by up to 0.009 eV (0.5%), a wider cell (where the site was the same) by 0.02 eV (0.9%), and more held layers by 0.06 eV (3.3%), where the percentages are of those energies' mean size. This face is as it was cut. A real clean Ir(100) takes on a denser, nearly hexagonal top layer, which many adsorbates undo, and which wasn't calculated.", "method": "Plane-wave PAW DFT. rev-vdW-DF2 made the structures and vibrations, from starts that learned potentials proposed, and r²SCAN+rVV10, optB88-vdW and RPBE are single points on those structures. optB88-vdW is close kin to rev-vdW-DF2, so their agreement shows little, and RPBE has no dispersion, so it binds large fragments too weakly. A star marks what is adsorbed. Each fragment is alone in its cell on a clean face, where a film that grows is crowded and rough. Energies are electronic, with no zero-point energy unless they say so. The slab is Ir125, with its lowest 75 atoms held, in a cell of 1.86 nm² by 25 Å, with a dipole correction. Its k-mesh is 2×2 shifted for structures and 3×3 shifted for energies, which are extrapolated from a Gaussian smearing of 0.2 eV. Each energy had a search for lower electronic states. rev-vdW-DF2's also tested for a magnet, and the other methods have spin only where it found one. Free molecules and solids were relaxed in rev-vdW-DF2 too, in cells and meshes of their own, and each method has one cutoff for them and the slab. Atoms count as bonded within 1.22 times the sum of their covalent radii plus 0.1 Å, and hollows of different stacking aren't told apart. Wavenumbers are with the slab held still, so by the reduced mass the stretch of a bond to one of its atoms is too low, by up to about half where that atom is much the lighter.", "search": "The learned potential PET-MAD relaxed 112 starts, which were made by docking it at random sites. It then tried 96 changes to the lowest. Another learned potential relaxed 144 more starts. DFT relaxed 4 of the proposed structures.", "known_errors": ["Against 9 binding energies of H, O and small molecules on Ru, Rh and Ir, derived from measurements, the mean absolute error was 0.33 eV (29% of the mean size) in rev-vdW-DF2, 0.49 (43%) in r²SCAN+rVV10, 0.33 (29%) in optB88-vdW and 0.29 (25%) in RPBE. In rev-vdW-DF2, all of them were too strong. RPBE's error is mostly that of NH₃ and two alkanes, which it binds too weakly or not at all. In rev-vdW-DF2, 7 differences between them of over 0.2 eV (0.61 on average) were 25% off, and 100% had the right sign. So rev-vdW-DF2 missed our pass mark (0.2 eV and 25%, with differences under 50% off and 85% right in sign). Trends between faces are barely tested. No measured case had a halogen, a precursor or a large ligand, or was on Mo or a compound.", "In all 26 whole reactions that were checked against tabulated enthalpies (of metal halides, carbonyls and RuO₄), all four methods put the way from the gaseous precursor to the film too far uphill, by a mean 1.6 to 1.9 eV a molecule (47% to 57% of the mean size). Their spread doesn't show this error, and how it's shared among the steps is unknown.", "A random 75 early fragments were searched again, about three times as hard and from another seed. In rev-vdW-DF2 that found a state over 0.1 eV lower (3% of a mean formation energy) in 6 of them, by at most 0.8 eV. The larger ones among them had had about 50 to 65 starts on PET-MAD, where later ones have 112."], "first_starts_that_became_something_else_on_PET-MAD": {"Ir(cyclo[CCCHCHCH])(CH2CHCHCH2)* + H*": 11, "Ir(cyclo[CCHCHCHCH])(CH2CHCCH2)* + H*": 7, "Ir(cyclo[CCHCHCHCH])(CH2CHCHCH)* + H*": 3, "Ir(cyclo[CCHCCHCH])(CH2CHCHCH2)* + H*": 3, "others": 9}, "formation_energy_eV": {"reaction": "Ir(solid) + 9 CH4(g) → Ir(cyclo[CCHCHCHCH])(CH2CHCHCH2)* + 13 H2(g)", "rev-vdW-DF2": 6.3, "r²SCAN+rVV10": 6.95, "optB88-vdW": 6.45, "RPBE": 9.56, "range": "3.26 eV, 45% of their mean size (0.65 eV without RPBE)", "signs": "agree"}, "in_rev-vdW-DF2": {"bonded": "Ir to 4 Ir; C to 1 Ir (×7)", "bonds_to_the_slab_Å": {"Ir1–Ir(s)": [2.56, 2.57, 2.67, 2.82], "C2–Ir(s)": [2.14], "C5–Ir(s)": [2.22], "C12–Ir(s)": [2.08], "C13–Ir(s)": [2.24], "C15–Ir(s)": [2.35], "C17–Ir(s)": [2.24], "C19–Ir(s)": [2.18]}, "own_bonds_Å": {"C2–C5": 1.49, "Ir1–C7": 2.15, "C5–C7": 1.48, "Ir1–C9": 2.13, "C7–C9": 1.43, "Ir1–C12": 2.1, "C12–C13": 1.49, "C13–C15": 1.44, "C15–C17": 1.46, "C12–C19": 1.52, "C17–C19": 1.5}, "bader_charge_e": -0.21, "bader_charges_e": {"Ir1": 0.26, "C2": -0.11, "C5": -0.07, "C7": -0.09, "C9": -0.13, "C12": -0.23, "C13": -0.09, "C15": -0.09, "C17": -0.1, "C19": -0.11}, "work_function_eV": {"clean": 5.81, "with_it": 4.87}, "d_band_centre_of_the_bonded_atoms_when_clean_eV": -2.03, "largest_move_of_a_slab_atom_Å": 0.17, "wavenumbers_cm-1": "64 91 97 109 122 142 164 214 242 289 292 337 370 423 431 466 509 554 578 617 660 727 738 751 787 789 830 834 875 894 911 912 923 925 976 1005 1012 1028 1062 1066 1158 1167 1180 1229 1250 1290 1313 1376 1380 1435 2940 2968 3000 3007 3011 3013 3059 3083 3093 3116", "poses_and_their_eV_above_it_on_the_structures_mesh": [["Ir to 4 Ir; C to 1 Ir (×7)", 0.0], ["Ir to 4 Ir; C to 1 Ir (×6)", 0.16], ["Ir to 4 Ir; C to 1 Ir (×7)", 0.26]], "structure_Å": "Ir1 0.00 0.00 1.80; C2 1.67 3.82 2.13; H3 0.80 4.30 2.59; H4 2.60 4.29 2.48; C5 1.69 2.34 2.26; H6 2.66 1.91 2.54; C7 0.55 1.72 2.97; H8 -0.33 2.36 3.07; C9 0.61 0.53 3.77; H10 1.57 0.06 3.98; H11 -0.15 0.38 4.54; C12 -1.52 -1.44 1.95; C13 -2.94 -1.01 2.10; H14 -3.21 -0.03 2.51; C15 -3.80 -2.16 2.18; H16 -4.80 -2.16 2.60; C17 -2.99 -3.38 2.08; H18 -3.25 -4.26 2.67; C19 -1.56 -2.96 1.99; H20 -0.81 -3.48 2.61; Ir(s) -1.26 -1.16 -0.10; Ir(s) -1.20 1.61 0.04; Ir(s) 1.53 -1.12 0.07; Ir(s) 1.57 1.66 0.15; Ir(s) 1.55 4.33 0.06; Ir(s) -3.95 -1.08 0.10; Ir(s) -3.91 -3.86 0.09; Ir(s) -1.19 -3.83 0.03"}, "notes_on_the_results": {"doubts": ["It has a ring that lies on the slab, and holds its Ir by only one carbon, so it's well on the way to splitting."]}, "run_times": ["a search for a fragment's poses with the learned potential PET-MAD (145 atoms): 1,892 s on 16 vCPUs (AMD EPYC).", "relaxations with a learned potential, and not DFT (145 atoms): 33 s on one shared H100.", "rev-vdW-DF2 relaxation of a slab, 5 runs (125 to 145 atoms): 186 to 1,830 s each on 16 vCPUs (AMD EPYC, Intel Xeon).", "a run of the DFT code that needed more memory, 2 runs (125 to 145 atoms): 367 to 450 s each on 16 vCPUs (AMD EPYC, Intel Xeon).", "rev-vdW-DF2 single point on a slab, with a search for lower electronic states, 2 runs (125 to 145 atoms): 428 to 863 s each on 32 vCPUs (AMD EPYC, Intel Xeon).", "r²SCAN+rVV10 single point on a slab, with a search for lower electronic states, 2 runs (125 to 145 atoms): 405 to 515 s each on 16 vCPUs (AMD EPYC).", "optB88-vdW single point on a slab, with a search for lower electronic states, 2 runs (125 to 145 atoms): 155 to 172 s each on 16 vCPUs (AMD EPYC).", "RPBE single point on a slab, with a search for lower electronic states, 2 runs (125 to 145 atoms): 231 to 328 s each on 16 vCPUs (Intel Xeon).", "rev-vdW-DF2 single point on a slab, with a search for lower electronic states (125 atoms): 291 s on 16 vCPUs (Intel Xeon).", "rev-vdW-DF2 force constants of an adsorbate by finite differences in the DFT code, 4 runs (145 atoms): 1,217 to 4,366 s each on 16 vCPUs (AMD EPYC, Intel Xeon)."]}